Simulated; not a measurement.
{"formula": "C9H13NO10", "space_group": "P-1", "property": "orbital make-up of the electronic states", "method": {"name": "r²SCAN+rVV10, with Löwdin's projections of the states", "program": "our DFT code", "known_error": "In our tests on 61 crystals, our DFT code and VASP agreed within 0.05 eV on a centre and 1 point on a share nine times in ten, but another choice of orbitals often changes a share by 10 to 60% of itself, and typically moves a centre by 0.1 eV, or by 0.3 for an early metal's d and 0.7 for a metal's p."}, "notes": ["Our DFT code projects the states on free atoms' orbitals, made orthogonal by Löwdin's method, and our own script averages over energy, so counts and shares are approximate.", "A shell's centre is the mean energy of the middle 80% of its filled states, over all its element's atoms, and its marks are the means around their 10% and 90% points. Its count includes its share of the bonds, so a formally empty shell has one too.", "Energies are from the valence-band top, and states are counted down to −12 eV. A shell may have gaps between its marks, so its centre is a mean and needn't be a level. Weight in a distant band can pull a mark far out, and the centre too.", "The shares of the highest filled and the lowest empty state are means over any states that are degenerate with them. Those within 0.3 eV can differ, since a flatter band nearby can outweigh that state.", "The rest of the states lies in shells that aren't named, such as most elements' outer s, or in no orbital, as between the atoms.", "The remaining notes are on the crystal's structure and ground state.", "In a crystal of molecules, the gap in r²SCAN+rVV10 was typically 35 to 45% narrower than by G₀W₀ in our tests."], "caution": "Some of these results are doubtful; see the notes after them.", "values": {"filled_shells": {"C 2p": {"electrons_per_atom": 2.4, "centre_eV": -5.2, "lower_mark_eV": -9.9, "upper_mark_eV": -1.5}, "H 1s": {"electrons_per_atom": 0.5, "centre_eV": -6.56, "lower_mark_eV": -10.2, "upper_mark_eV": -3.3}, "O 2p": {"electrons_per_atom": 4.7, "centre_eV": -3.63, "lower_mark_eV": -7.7, "upper_mark_eV": -0.8}, "N 2p": {"electrons_per_atom": 3.5, "centre_eV": -6.56, "lower_mark_eV": -11.0, "upper_mark_eV": -2.2}}, "shares_within_0.3_eV_of_the_valence_band_top_percent": {"O 2p": 87, "C 2p": 6, "H 1s": 1, "the rest": 5}, "shares_within_0.3_eV_of_the_conduction_band_bottom_percent": {"C 2p": 61, "O 2p": 24, "N 2p": 11, "the rest": 4}, "shares_of_the_highest_filled_state_percent": {"O 2p": 87, "C 2p": 7, "H 1s": 1, "the rest": 5}, "shares_of_the_lowest_empty_state_percent": {"C 2p": 61, "O 2p": 23, "N 2p": 12, "the rest": 3}}, "structure": {"cell": {"a": 6.627, "b": 9.437, "c": 9.724, "alpha": 84.3, "beta": 82.8, "gamma": 74.45}, "sites": [["C", "2i", 0.0449, 0.0434, 0.2003], ["C", "2i", 0.183, 0.9295, 0.1007], ["C", "2i", 0.2404, 0.4138, 0.9918], ["C", "2i", 0.2601, 0.2868, 0.7919], ["C", "2i", 0.2755, 0.2451, 0.3689], ["C", "2i", 0.2838, 0.5332, 0.9121], ["C", "2i", 0.3047, 0.4036, 0.7077], ["C", "2i", 0.3159, 0.5282, 0.7683], ["C", "2i", 0.4307, 0.1317, 0.2771], ["H", "2i", 0.0698, 0.2508, 0.5311], ["H", "2i", 0.1451, 0.9399, 0.6292], ["H", "2i", 0.1578, 0.7209, 0.2918], ["H", "2i", 0.1686, 0.5659, 0.3756], ["H", "2i", 0.1961, 0.2071, 0.9907], ["H", "2i", 0.2147, 0.4076, 0.104], ["H", "2i", 0.2497, 0.1853, 0.7543], ["H", "2i", 0.2584, 0.7731, 0.4825], ["H", "2i", 0.2895, 0.6291, 0.9624], ["H", "2i", 0.3295, 0.3962, 0.5962], ["H", "2i", 0.3492, 0.6219, 0.7052], ["H", "2i", 0.3541, 0.9082, 0.454], ["H", "2i", 0.3799, 0.8879, 0.8963], ["O", "2i", 0.033, 0.1748, 0.1781], ["O", "2i", 0.0508, 0.0165, 0.6936], ["O", "2i", 0.1373, 0.6715, 0.3861], ["O", "2i", 0.1896, 0.1802, 0.4756], ["O", "2i", 0.216, 0.7957, 0.1349], ["O", "2i", 0.241, 0.3776, 0.3401], ["O", "2i", 0.2518, 0.9883, 0.9879], ["O", "2i", 0.3116, 0.8409, 0.529], ["O", "2i", 0.4548, -0.0006, 0.3051], ["O", "2i", 0.4779, 0.8079, 0.8288], ["N", "2i", 0.2296, 0.2955, 0.9298]], "relaxed_in": "r²SCAN+rVV10", "starting_structure": "a measured one from the Crystallography Open Database"}, "ground_state": {"method": "r²SCAN+rVV10", "program": "our DFT code", "energy_above_hull_meV_per_atom": 132, "magnetic_order": "none"}, "notes_on_the_results": {"notes": ["What a shell has below the lowest energy that is counted, as in the 2s bands of N, O and F, is left out, so its count can be short. That limit may run through a band here, so the marks and centres of H 1s and N 2p may depend on it.", "The remaining notes are on the crystal's structure and ground state.", "Its volume ends 9% smaller than in the measured structure from which it began. The calculation leaves out thermal and zero-point expansion."]}, "run_times": {"this_property": ["Our DFT code, r²SCAN+rVV10 single point with density of states (66 atoms, 36 k-points, 324-point k-mesh for the density of states): 94 s on 16 vCPUs (AMD EPYC)."]}}